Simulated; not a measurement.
{"formula": "Ba2CrTiSe6", "space_group": "P-3m1", "property": "lattice thermal conductivity", "of": {"temperature_K": 300}, "method": {"name": "the phonons' Boltzmann equation by relaxation times, with three-phonon and isotope scattering but none by electrons or spins, and wave-like tunnelling between branches, on forces from r²SCAN+rVV10", "program": "The DFT code and phono3py 4.13, with our own scripts for the force constants", "known_error": "In our tests near 300 K, some in PBEsol, crystals that were too anharmonic for this method or had imaginary modes came out at 0.3 to 4 times the measured value."}, "notes": ["The crystal is taken as perfectly ordered, and any mixing of its elements on one kind of site, as in a solid solution, would usually lower the conductivity, and greatly if their masses differ widely.", "The supercells' electrons are smeared by 0.2 eV, which weakens any anomaly that comes from the Fermi surface.", "The remaining notes are on the crystal's structure and ground state.", "Without a U, r²SCAN+rVV10 can turn an insulating sulfide or selenide with moments into a metal, as r²SCAN did GaV₄S₈ in our tests, though most such metals had no gap in HSE06 either.", "r²SCAN+rVV10 can give a metal moments that are too large, or that the real one lacks, and can choose the wrong order."], "caution": "Some of these results are doubtful; see the notes after them.", "values": {"conductivity_W_per_m_K": null}, "structure": {"cell": {"a": 6.967, "c": 6.005}, "sites": [["Ba", "2d", "1/3", "2/3", 0.245], ["Cr", "1a", 0, 0, 0], ["Ti", "1b", 0, 0, 0.5], ["Se", "6i", 0.1688, 0.8312, 0.7539]], "relaxed_in": "r²SCAN+rVV10", "starting_structure": "a calculated one, made by putting other elements into a structure from the Materials Project or the Crystallography Open Database and relaxing it with the learned potential PET-OMat"}, "ground_state": {"method": "r²SCAN+rVV10", "program": "dft", "energy_above_hull_meV_per_atom": 41, "magnetic_order": "antiferromagnetic"}, "notes_on_the_results": {"notes": ["The conductivity isn't settled, since the fitted force constants give imaginary phonons, among them one of 16i cm⁻¹ at M (in the Brillouin zone of P-3m1), moving the atoms mostly along c, with 79% of its kinetic energy on Se, so the crystal may be unstable at 0 K in this method, though the error from the fit or the k-points can be as large in a soft mode.", "With the imaginary modes simply left out, phono3py gives 0.92 W/(m K) at 300 K, as a mean over directions, with principal values from 0.55 to 1.7. That is by relaxation times and tunnelling, and without four-phonon scattering. It may be far off, and counts as no value. In our test in DFT, five real crystals with modes of up to 110i cm⁻¹ came out at 0.3 to 1.9 times their measured conductivities.", "The forces are those of the antiferromagnetic state that was calculated, at 0 K. Its spins then have less symmetry than the crystal, so the fit averages the force constants over their domains, and misses the harmonic forces by 2.2%. Heat that the spins carry is left out, and so is their scattering of phonons. That scattering would lower the lattice's part, above all where the spins are disordered. In r²SCAN+rVV10 the crystal has no gap, or one of under 0.1 eV. Heat that electrons carry, which is most of a good metal's, is left out, and so is their scattering of phonons. In our test, InAs, InSb and black phosphorus, whose calculated gaps are under 0.1 eV, came within 13% of their measured conductivities. Cu, TiC and θ-TaN came within 15% of the lattice's part in published calculations that have that scattering, but W was 4 times as high. Al was about 2 to 3.5 times as high as published even without it. TiN, HfN, TaC and NbC, which were checked for their high values, were 4 to 9 times as high as published lattice parts.", "Its harmonic spectrum, by frozen waves, leaves it unsettled whether any mode is imaginary. The lowest came out at 18i cm⁻¹ at K.", "The remaining notes are on the crystal's structure and ground state.", "A non-collinear magnetic order, of which none was calculated, is likely to be lower."]}, "run_times": {"this_property": ["Drawing of randomly displaced supercells: 2 s on 4 vCPUs (AMD EPYC).", "r²SCAN+rVV10 single point, 54 runs (spin-polarised): from 50 s (60 atoms, 2×2×2 k-mesh) to 6.2 min (100 atoms, 18 k-points) on 16 vCPUs, summing to 2.7 h.", "phono3py, harmonic phonons, after a fit of force constants to given forces (10 atoms, 891 q-points): 21 s on 16 vCPUs (Intel Xeon).", "phono3py, phonon Boltzmann transport by relaxation times with three-phonon scattering, after a fit of force constants to given forces (10 atoms, 891 q-points): 2.7 min on 16 vCPUs (AMD EPYC).", "Together these used 44 vCPU-hours."]}}